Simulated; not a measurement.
{"formula": "CaAgAu", "space_group": "C2/m", "property": "plasma frequency and Fermi velocity", "method": {"name": "r²SCAN", "program": "The DFT code and BoltzTraP2 26.3.1", "known_error": "In our tests on 28 metals, its plasma frequencies missed the measured ones by 13% in the median and were mostly too high, most of all in the magnets Fe and FeSn, at 1.7 and 2.6 times the measured."}, "notes": ["BoltzTraP2 interpolated the bands from 1166 irreducible k-points. The sums over the Fermi surface are at 300 K, without spin–orbit coupling. The plasma frequency is Drude's, unscreened. All electrons are taken to have one mean free path λ, which isn't calculated. Correlations that make electrons heavier are left out."], "caution": "The crystal's structure or ground state is in some doubt; see the notes after the results.", "values": {"plasma_frequency_eV": 4.97, "rms_fermi_velocity_1e5_m_per_s": 8.27, "resistivity_times_mean_free_path_1e-16_ohm_m2": 17.2, "lowest_plasma_frequency_eV": 4.29, "highest_plasma_frequency_eV": 5.34, "resistivity_times_mean_free_path_along_best_axis_1e-16_ohm_m2": 14.5, "resistivity_times_mean_free_path_along_worst_axis_1e-16_ohm_m2": 23.2}, "structure": {"cell": {"a": 10.65, "b": 4.593, "c": 7.155, "beta": 129.22}, "sites": [["Ca", "4i", 0.0471, 0, 0.2998], ["Ag", "4i", 0.3407, 0, 0.9029], ["Au", "4i", 0.3378, 0, 0.3052]], "relaxed_in": "r²SCAN", "starting_structure": "a calculated one from the Open Quantum Materials Database"}, "ground_state": {"method": "r²SCAN", "program": "dft", "energy_above_hull_meV_per_atom": 27, "magnetic_order": "none"}, "notes_on_the_results": {"notes": ["The plasma frequency is 5.34 eV along b, 5.22 at 17° from the normal to the ab plane and 4.29 at 17° from a, with a root mean square of 4.97. On their own k-mesh, these sums have 0.31 states per eV and atom at the Fermi level.", "The resistivity times λ is 14.5 × 10⁻¹⁶ Ω m² along b, 16.1 at 24° from [101] and 23.2 at 4° from [10−1], with a harmonic mean of 17.2.", "The remaining notes are on the crystal's structure and ground state.", "The crystal lies 27 meV per atom above another structure of this formula, one built by analogy with a form of CaAuCd, in space group Pnma."]}, "run_times": {"this_property": ["r²SCAN single point with band energies (6 atoms, 360 k-points, bands at 157 k-points): 26 s on 4 vCPUs (Intel Xeon).", "r²SCAN single point with band energies, 4 runs (6 atoms, 360 k-points): from 9 s (bands at 384 k-points) to 14 s (bands at 320 k-points) on 16 vCPUs (AMD EPYC), summing to 47 s.", "BoltzTraP2, band interpolation and Boltzmann transport, 3 runs (6 atoms, 4 bands): from 15 s (157 irreducible k-points) to 19 s (1,166 irreducible k-points) on 4 vCPUs (AMD EPYC), summing to 51 s.", "Together these used 18 vCPU-minutes."]}}